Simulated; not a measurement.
{"film": "amorphous InGaZnO₄ (cooled at 3 K/ps)", "defect": "one N in place of an O", "series": "N atoms in place of O in amorphous InGaZnO₄ (cooled at 3 K/ps), from site to site", "method": "Plane-wave PAW DFT in our DFT code, at the one k-point (¼, ¼, ¼) and at the film's own fixed lattice. r²SCAN found the structures, with the middle of a smooth cutoff at 330 eV in the searches and then at 540 eV. HSE06, DD-PBE0 and HISS are single points at those structures, at 510 eV. DD-PBE0 has 1/ε∞ = 0.275 of exact exchange, by the film's calculated ε∞, and HISS is a double range-separated hybrid. An even number of electrons was relaxed without spin, and then tested for a lower magnetic state in r²SCAN, but not in the hybrids. \"HSE06, relaxed\" is no single point, but has each structure converged again in HSE06. At each charge DFT relaxed starting structures about the site. Where a first round of those gave a form of the wanted sort, with an even number of electrons, a learned potential proposed more. The lowest form of that sort was taken, which needn't be the lowest in the cell. Where hops were searched, it then settled, step by step, into any lower minimum that it reaches with its charge kept, either over less than 0.2 eV or, if that minimum is no hop away, by a way no higher than its lowest hop. The film wasn't annealed about it. At −1 it's the ion N³⁻ at the chosen O's site, or within 2.5 Å of it. At 0 that N has one hole, and at +1 it's bonded to a neighbouring O, wherever the two then lie. A lone N with two holes, or one that is bonded to several O, wasn't searched. A single hole counts as trapped if two atoms have at least 0.45 of its spin in r²SCAN, by Hirshfeld's moments. r²SCAN tends to spread a hole, and to distort the film too little about it. It may find none where a hybrid would, and the hybrids' single points may bind one too weakly. That, or a missed form, would make the correlation energy U too low. A formation energy has the Fermi level at the same method's conduction edge, counts N from ½N₂ and O from ½O₂ at rest, and has Kumagai and Oba's correction for a charge's images. A level (q/q′) is the Fermi level at which those charges' lowest forms tie. Unless they say otherwise, levels are counted from the same method's conduction edge in the perfect cell, with its atoms at rest, so a positive one is in the band. The valence edge is that cell's highest filled level, and a level under it means that the holes would rather be in the band. Two charges' forms may lie at different places, and what is calculated from both then includes the energy of that move. The edges are from a 2×2×2 mesh through Γ. Electrons that spread over more than a quarter of the atoms are the band's, and give no value. Atoms' charges and spins, lengths and harmonic wavenumbers are r²SCAN's, the last with all but the defect's own atoms held. A free energy adds the ideal gases, those atoms' modes and an O₂'s spin states, less the chosen O's three modes for each O of the film that those atoms include or replace, and no other change in the film's vibrations or edges. To see whether the glass itself had relaxed, each of r²SCAN's forms was undone and relaxed, which can miss a gain. A form one hop away wasn't, and may include one. It's the end of a hop that was recorded, and others may end lower. In, Ga and Zn count as bonded to O, F or N within 2.65, 2.35 and 2.5 Å, and to Cl within 0.35 more. Two anions are bonded within 2.1 Å, or 2.3 with Cl. A metal's count of O leaves out an added O₂. Its bond to O is broken or made if it passes that length by 0.15 Å on both sides. Coordinates are in Å from the middle of the defect's anions, or from the O that has most of a lone hole, as are a form's distances to the chosen site and to other forms. The film's change leaves out any atom that is added or taken out, with its bonds.", "film's_making": "The film is modelled by 8 cubic, periodic and stoichiometric cells of 168 atoms, with no surface and no hydrogen of their own. A learned potential cooled each from a melt, at 3 K/ps from 1,900 to 700 K, at no pressure. r²SCAN relaxed the cells to zero pressure, though a cube keeps a shear stress of about 1 GPa, and aged them: it put a vacancy (neutral, and +2) or a proton at each O, or a hydride beside each metal atom, relaxed, undid that and relaxed again, and kept any form that was over 0.04 eV lower with no O–O or metal–metal bond. A wider search can still find lower ones. A sputtered or ALD film isn't made so, and its structure may differ.", "known_errors": "At 30 sites of ten such defects in three compositions, r²SCAN's search was repeated with up to twice the starts and other random shakes. Of their 55 forms, 51 kept their energy within 0.05 eV. The other four differed by 0.3 to 0.5 eV (20 to 35% of r²SCAN's mean gap), two each way, so a search can miss a lower form. In cells four times as large, relaxed again in r²SCAN at the lower cutoff and with no new search, 55 formation energies moved by 0.13 eV, and 39 levels by 0.12 (root mean squares; both about 9% of that gap). Those of charged added O, of two holes and of two trapped electrons moved by up to 0.5. At the same structures, 16 r²SCAN levels differed in VASP by 0.04 eV, and 47 formation energies by 0.08 (root mean squares; 3 and 6% of that gap). From each method's conduction edge, 27 two-electron levels of added O, and of N, F or Cl in an O's place, lay on average 0.60 eV higher in r²SCAN than in the RPA with G₀W₀'s edge, and 0.42 higher in HSE06 (20 and 14% of G₀W₀'s gap). DD-PBE0's and HISS's differed from the RPA's by 2 and 4% of it (root mean squares).", "lab_check": "No energy or level of this defect in an amorphous film was compared with a measurement, so those and their trends with composition are unchecked. In crystals, the enthalpies of making Zn₃N₂, GaN and InN from their metals' oxides and N₂, with O₂ given off, were compared with measured ones, at 298 K and with r²SCAN's harmonic modes. HSE06's were 8% too low (0.39 eV for each N; a root mean square), which misses our bar of 0.2 eV, DD-PBE0's 8%, r²SCAN's 6% and HISS's 3%. HSE06's changes between metals were off by 22% of the measured changes, within our bar of 50%. In crystalline ZnO, the (0/−1) level's depth under the conduction edge was compared with a measured optical threshold. HSE06's was 45% too shallow (0.95 eV), which misses our bar of 0.3 eV, r²SCAN's 72%, DD-PBE0's 30% and HISS's 27%, though a threshold can overstate a level's depth. There HSE06 puts most of the neutral form's hole on N, as is observed. The level's change between oxides is unchecked. HSE06's gap of amorphous InGaZnO₄ is 21% under measured ones, and DD-PBE0's and HISS's are 8 to 9% over.", "cell": {"atoms": "In24 Ga24 Zn24 O96", "side_Å": 12.8, "film's_density_g/cm³": 5.88}, "site": "cell 8, site 93 (In2GaZn), an O that was chosen at random, apart from its cell's others", "that_O_in_the_perfect_film": {"its_metals_(and_how_many_O_each_has)": "Ga at 1.85 Å (4 O), Zn at 1.96 Å (4 O), In at 2.16 Å (5 O), In at 2.38 Å (6 O)", "Bader_charge_e": -1.3, "electron's_potential_energy_over_the_mean_at_O_eV": -0.63, "atoms_within_3.5_Å_of_it_xyz": "O 0.00 0.00 0.00; Ga 1.29 -0.64 1.16; Zn -0.11 1.96 0.12; In -1.94 -0.60 0.74; In -0.04 -1.10 -2.11; O -1.83 -1.55 -1.12; O 2.03 -0.40 -2.14; O 2.28 -1.97 0.40; O -1.66 0.92 2.39; O 2.76 0.54 1.22; O 0.77 -1.14 2.80; O 0.89 2.53 1.69; O 1.50 2.71 -0.82; O -0.17 1.41 -2.89; Zn 1.73 1.48 -2.33; O -1.61 2.79 -0.64"}, "cell's_gap_eV": {"r²SCAN": 1.43, "HSE06": 2.55, "DD-PBE0": 3.5, "HISS": 3.5, "HSE06, relaxed": 2.6}, "calculated_static_permittivity_in_the_correction": 12.8, "charges": [{"charge": "+1", "starting_structures": "33, of which 1 shared their charge with a band, or had no bond to hold it", "it_is": "N bonded to an O", "bonds": ["O–N at 1.502 Å"], "its_anions": [{"atom": "O", "its_metals_(and_how_many_O_each_has)": "In at 2.13 Å (6 O), Zn at 2.41 Å (5 O)", "Bader_charge_e": -0.83}, {"atom": "N", "its_metals_(and_how_many_O_each_has)": "Ga at 1.85 Å (3 O), Zn at 2.00 Å (3 O), In at 2.12 Å (4 O)", "Bader_charge_e": -0.91}], "from_the_chosen_site_Å": 1.58, "film's_change": {"furthest_move": "Ga by 1.28 Å", "move_over_0.5_Å": "1 Ga, 1 O and 1 In", "bonds_broken": "1 In–O and 1 Ga–O", "bonds_made": "1 In–O and 1 Ga–O"}, "atoms_within_3.5_Å_xyz": "O 0.27 -0.10 0.70; N -0.27 0.10 -0.70; Ga 1.28 -0.40 -1.58; Zn -0.48 2.02 -1.19; In -2.32 -0.42 -0.72; In -1.19 -0.16 2.25; O -2.20 1.21 0.94; O 2.53 0.69 -0.64; O 0.57 2.77 0.26; Zn 2.49 0.56 1.35; O 2.09 -1.92 -1.08; O -2.42 -1.70 0.94; Zn -1.09 2.77 1.38", "its_own_atoms'_wavenumbers_cm⁻¹": [794, 779, 503, 471, 294, 214], "highest_filled_Kohn–Sham_level,_where_it's_over_the_valence_edge_and_lies_at_the_defect,_from_the_conduction_edge_eV": {"r²SCAN": -0.96, "HSE06": -2.0, "DD-PBE0": -2.93, "HISS": -2.92, "HSE06, relaxed": -1.91}, "formation_energy_eV": {"r²SCAN": 5.76, "HSE06": 5.87, "DD-PBE0": 6.3, "HISS": 6.5, "HSE06, relaxed": 5.9}, "of_which_the_images'_correction_in_r²SCAN_eV": 0.11, "to_add_for_a_free_energy_eV": {"against": "1 bar of N₂ and 0.2 bar of O₂"}}, {"charge": "0", "starting_structures": "7, of which 1 shared their charge with a band, or had no bond to hold it", "its_anions": [{"atom": "N", "its_metals_(and_how_many_O_each_has)": "Ga at 1.89 Å (3 O), Zn at 1.96 Å (3 O), In at 2.17 Å (4 O), In at 2.26 Å (4 O)", "Bader_charge_e": -1.35, "spin": 0.39}], "atoms_with_at_least_0.1_of_the_hole's_spin": [{"atom": "N", "its_metals_(and_how_many_O_each_has)": "Ga at 1.89 Å (3 O), Zn at 1.96 Å (3 O), In at 2.17 Å (4 O), In at 2.26 Å (4 O)", "Bader_charge_e": -1.35, "spin": 0.39, "is_the_defect's_own_atom": true}, {"atom": "O", "its_metals_(and_how_many_O_each_has)": "Zn at 1.89 Å (4 O), In at 2.13 Å (4 O), In at 2.16 Å (4 O)", "Bader_charge_e": -1.13, "spin": 0.27, "from_the_first_Å": 2.59, "is_the_defect's_own_atom": false}], "from_the_chosen_site_Å": 0.11, "film's_change": {"furthest_move": "In by 0.70 Å", "move_over_0.5_Å": "1 In", "bonds_broken": "1 In–O", "bonds_made": "1 In–O"}, "atoms_within_3.5_Å_xyz": "N 0.00 0.00 0.00; Ga 1.27 -0.65 1.23; Zn -0.12 1.95 0.11; In -1.95 -0.47 0.81; In 0.06 -1.04 -2.00; O -1.88 -1.41 -1.10; O 2.13 -0.29 -2.11; O 2.72 0.59 1.30; O 2.35 -1.92 0.50; O -1.65 1.00 2.50; O 0.86 2.59 1.69; O 0.78 -1.20 2.90; O 1.50 2.78 -0.78; Zn 1.76 1.57 -2.30; O -0.12 1.58 -2.89; O -1.59 2.89 -0.60", "formation_energy_eV": {"r²SCAN": 4.7, "HSE06": 5.02, "DD-PBE0": 5.09, "HISS": 5.35, "HSE06, relaxed": 4.99}}, {"charge": "−1", "starting_structures": "25", "it_is": "a nitride ion", "its_anions": [{"atom": "N", "its_metals_(and_how_many_O_each_has)": "Ga at 1.85 Å (3 O), Zn at 1.93 Å (3 O), In at 2.11 Å (4 O), In at 2.20 Å (4 O)", "Bader_charge_e": -1.55}], "from_the_chosen_site_Å": 0.13, "film's_change": {"furthest_move": "In by 0.73 Å", "move_over_0.5_Å": "1 In and 1 Zn", "bonds_broken": "1 In–O and 1 Zn–O", "bonds_made": "1 In–O"}, "atoms_within_3.5_Å_xyz": "N 0.00 0.00 0.00; Ga 1.27 -0.58 1.21; Zn -0.10 1.92 0.14; In -1.90 -0.59 0.69; In -0.01 -1.04 -1.94; O -1.99 -1.45 -1.22; O 2.11 -0.29 -2.14; O 2.38 -1.88 0.54; O 2.75 0.62 1.32; O -1.64 1.02 2.46; O 0.78 -1.16 2.90; Zn 1.75 1.57 -2.26; O 0.87 2.64 1.73; O 1.52 2.81 -0.76; O -0.10 1.64 -2.91; O -1.57 2.91 -0.58", "its_own_atoms'_wavenumbers_cm⁻¹": [701, 588, 519], "highest_filled_Kohn–Sham_level,_where_it's_over_the_valence_edge_and_lies_at_the_defect,_from_the_conduction_edge_eV": {"HSE06": -2.17, "DD-PBE0": -3.09, "HISS": -3.02, "HSE06, relaxed": -2.25}, "formation_energy_eV": {"r²SCAN": 3.49, "HSE06": 3.3, "DD-PBE0": 2.93, "HISS": 3.1, "HSE06, relaxed": 3.27}, "of_which_the_images'_correction_in_r²SCAN_eV": 0.1, "to_add_for_a_free_energy_eV": {"against": "1 bar of N₂ and 0.2 bar of O₂", "100 °C": -0.05}}], "between_the_charges'_forms_in_r²SCAN_Å": {"+1 and 0": 1.6, "+1 and −1": 1.6, "0 and −1": 0.0}, "levels_from_the_conduction_edge_eV": {"(+1/−1)": {"r²SCAN": -1.14, "HSE06": -1.28, "DD-PBE0": -1.68, "HISS": -1.7, "HSE06, relaxed": -1.32}, "(+1/0)": {"r²SCAN": -1.06, "HSE06": -0.85, "DD-PBE0": -1.21, "HISS": -1.15, "HSE06, relaxed": -0.91}, "(0/−1)": {"r²SCAN": -1.21, "HSE06": -1.72, "DD-PBE0": -2.15, "HISS": -2.25, "HSE06, relaxed": -1.72}}, "those_levels_over_the_valence_edge_eV": {"(+1/−1)": {"r²SCAN": 0.3, "HSE06": 1.27, "DD-PBE0": 1.81, "HISS": 1.8, "HSE06, relaxed": 1.28}, "(+1/0)": {"r²SCAN": 0.37, "HSE06": 1.71, "DD-PBE0": 2.28, "HISS": 2.35, "HSE06, relaxed": 1.68}, "(0/−1)": {"r²SCAN": 0.22, "HSE06": 0.83, "DD-PBE0": 1.34, "HISS": 1.24, "HSE06, relaxed": 0.88}}, "correlation_energy_U,_the_second_electron's_level_less_the_first's_eV": {"r²SCAN": -0.16, "HSE06": -0.87, "DD-PBE0": -0.94, "HISS": -1.11, "HSE06, relaxed": -0.8}, "stablest_of_these_charges_at_the_conduction_edge,_before_any_hop": {"r²SCAN": "−1", "HSE06": "−1", "DD-PBE0": "−1", "HISS": "−1", "HSE06, relaxed": "−1"}, "those_methods_agree_on_it": true, "formation_energy_of_this_site's_bare_vacancy,_before_any_settling_elsewhere,_by_charge_eV": {"+2": {"r²SCAN": 5.08, "HSE06": 5.26, "DD-PBE0": 6.09, "HISS": 6.3, "HSE06, relaxed": 5.33}, "0": {"r²SCAN": 3.83, "HSE06": 3.62, "DD-PBE0": 3.68, "HISS": 4.05, "HSE06, relaxed": 3.62}}, "energy_of_filling_it_from_½N₂,_with_electrons_at_the_conduction_edge_eV": {"from charge 0 to −1": {"r²SCAN": -0.34, "HSE06": -0.32, "DD-PBE0": -0.75, "HISS": -0.95, "HSE06, relaxed": -0.36}, "from charge +2 to −1": {"r²SCAN": -1.59, "HSE06": -1.96, "DD-PBE0": -3.16, "HISS": -3.2, "HSE06, relaxed": -2.06}}, "note_on_the_runs": "A run of rough relaxations has up to four, with the time of all and the steps of the longest.", "run_times": ["rough r²SCAN relaxations of a search, in our DFT code, 26 runs (168 atoms): 75 to 1,973 s each on 4 vCPUs (AMD EPYC, Intel Xeon).", "relaxations with a learned potential, and not DFT, 2 runs (168 atoms): 7 to 8 s each on one shared H100.", "r²SCAN relaxation and single point, in our DFT code, 6 runs (168 atoms): 159 to 505 s each on 8 vCPUs (AMD EPYC, Intel Xeon).", "single points in HSE06, DD-PBE0, HISS, with the search for lower states, in our DFT code, 3 runs (168 atoms): 42 to 172 s each on one H100.", "HSE06 relaxation and single point, in our DFT code, 3 runs (168 atoms): 25 to 76 s each on one H100.", "r²SCAN force constants by finite differences, in our DFT code, 3 runs (168 atoms): 256 to 384 s each on 8 vCPUs (AMD EPYC, Intel Xeon).", "the molecule N₂ in each method, with its modes, in our DFT code (2 atoms): 189 s on 8 vCPUs (AMD EPYC).", "the molecule O₂ in each method, in our DFT code (2 atoms): 256 s on 8 vCPUs (AMD EPYC).", "rough r²SCAN relaxations of a search, in our DFT code (168 atoms): 69 s on 8 vCPUs (AMD EPYC).", "single points in HSE06, DD-PBE0, HISS, with the search for lower states, in our DFT code (168 atoms): 41 s on one H200.", "HSE06 relaxation and single point, in our DFT code (168 atoms): 24 s on one H200.", "single points in r²SCAN, HSE06, DD-PBE0, HISS, with the search for lower states, in our DFT code (168 atoms): 112 s on one H200.", "single points in HSE06, with the search for lower states, in our DFT code (168 atoms): 37 s on one H200."]}